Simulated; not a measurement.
{"formula": "Zr2Ni3CuAl2", "space_group": "P3m1", "property": "relaxed structure and formation energy", "method": {"name": "r²SCAN", "program": "dft", "known_error": "On alloys and other crystals with few anions or none in our tests, it missed measured formation enthalpies by 0.05 eV per atom and volumes by 1.5% on average. Its competing phases and elements may have used any of our builds. Put on one zero, their energies agreed within 0.13 meV per atom in nine of ten, but about one magnetic run in fifty ended in another state."}, "notes": ["A learned potential took the relaxation's first steps, and DFT finished it. No distortion of lower symmetry was looked for, except any that an order of spins or orbitals brings, so the crystal may be unstable against one.", "The hull is built from a list of measured and predicted phases of these elements, in the same method. Most of those were relaxed by a learned potential and then loosely by DFT, which in a few left the potential's cell as it was.", "In our tests the cohesive energies of 22 transition metals missed by 0.4 eV per atom on average, and a compound carries its elements' errors in proportion.", "The states at the Fermi level are averaged over about 0.1 eV.", "A label such as Zr1 counts that element's sites, in the structure's order.", "The formation energy is relative to ω-Zr (lower in r²SCAN than its usual form), ferromagnetic fcc Ni, fcc Cu and fcc Al.", "Our list of phases has no other structure of this formula, so none was compared."], "structure": {"cell": {"a": 4.11, "c": 8.026}, "sites": [["Zr", "1a", 0, 0, 0], ["Zr", "1b", "1/3", "2/3", 0.4875], ["Ni", "1a", 0, 0, 0.326], ["Ni", "1a", 0, 0, 0.6638], ["Ni", "1b", "1/3", "2/3", 0.156], ["Cu", "1b", "1/3", "2/3", 0.8265], ["Al", "1c", "2/3", "1/3", 0.244], ["Al", "1c", "2/3", "1/3", 0.7288]], "relaxed_in": "r²SCAN", "before_relaxation": {"source": "a calculated one from the Open Quantum Materials Database", "space_group": "P3m1", "cell": {"a": 4.13, "c": 8.007}, "sites": [["Zr", "1a", 0, 0, 0], ["Zr", "1b", "1/3", "2/3", 0.4882], ["Ni", "1a", 0, 0, 0.3267], ["Ni", "1a", 0, 0, 0.6626], ["Ni", "1b", "1/3", "2/3", 0.1566], ["Cu", "1b", "1/3", "2/3", 0.8281], ["Al", "1c", "2/3", "1/3", 0.2427], ["Al", "1c", "2/3", "1/3", 0.7335]]}}, "values": {"formation_energy_eV_per_atom": -0.584, "energy_above_hull_meV_per_atom": 0, "cohesive_energy_eV_per_atom": 5.14, "band_gap_eV": 0.0, "states_at_fermi_level_per_eV_per_atom": 0.36, "unenhanced_sommerfeld_coefficient_mJ_per_K2_per_mol_of_atoms": 0.86, "density_g_per_cm3": 6.73, "volume_Å3_per_atom": 14.68, "magnetic_order": "none", "dimensions_of_bonding": 3, "is_polar": true, "nearest_neighbours_Å": {"Ni–Al": 2.43, "Cu–Al": 2.5, "Zr–Ni": 2.62}, "neighbours": {"Zr1": "5 Ni (1 at 2.62, 3 at 2.68 and 1 at 2.70 Å), 3 Cu at 2.75 Å and 6 Al (3 at 3.08 and 3 at 3.22 Å)", "Zr2": "7 Ni (1 at 2.66, 3 at 2.70 and 3 at 2.76 Å), 1 Cu at 2.72 Å and 6 Al (3 at 3.06 and 3 at 3.07 Å)", "Ni1": "3 Al at 2.46 Å, 4 Zr (1 at 2.62 and 3 at 2.70 Å) and 4 Ni (1 at 2.71 and 3 at 2.74 Å)", "Ni2": "3 Al at 2.43 Å, 4 Zr (1 at 2.70 and 3 at 2.76 Å), 3 Cu at 2.71 Å and 1 Ni at 2.71 Å", "Ni3": "3 Al at 2.48 Å, 1 Cu at 2.65 Å, 4 Zr (1 at 2.66 and 3 at 2.68 Å) and 3 Ni at 2.74 Å", "Cu": "3 Al at 2.50 Å, 4 Ni (1 at 2.65 and 3 at 2.71 Å) and 4 Zr (1 at 2.72 and 3 at 2.75 Å)", "Al1": "6 Ni (3 at 2.46 and 3 at 2.48 Å) and 6 Zr (3 at 3.07 and 3 at 3.08 Å)", "Al2": "3 Ni at 2.43 Å, 3 Cu at 2.50 Å and 6 Zr (3 at 3.06 and 3 at 3.22 Å)"}, "shortest_distances_of_other_pairs_Å": {"Al–Al": 3.89}, "lowest_mixture_of_other_formulas": [{"formula": "Ni2ZrAl", "space_group": "P6_3/mmc", "share_of_atoms": 0.678, "formation_energy_eV_per_atom": -0.639, "structure_is_from": "OQMD"}, {"formula": "Zr6Cu16Al7", "space_group": "Fm-3m", "share_of_atoms": 0.184, "formation_energy_eV_per_atom": -0.39, "structure_is_from": "the Materials Project"}, {"formula": "ZrNiAl", "space_group": "P-62m", "share_of_atoms": 0.108, "formation_energy_eV_per_atom": -0.677, "structure_is_from": "the Materials Project"}, {"formula": "Zr14Cu51", "space_group": "P-6", "share_of_atoms": 0.029, "formation_energy_eV_per_atom": -0.176, "structure_is_from": "the Materials Project"}], "energy_above_that_mixture_meV_per_atom": -1}, "notes_on_the_results": {"notes": ["The relaxed crystal is itself among the listed phases, one from OQMD.", "No lower state came from starting with parallel spins."]}, "run_times": {"relaxation_and_ground_state": ["The learned potential PET-OMat, first guess at the structure, which DFT may not use (8 atoms): 10 s on 4 vCPUs (Intel Xeon).", "r²SCAN single point, 5 runs (8 atoms): from 11 s (375 k-points, light settings) to 21 s (882 k-points) on 4 vCPUs (AMD EPYC), summing to 81 s.", "r²SCAN relaxation (8 atoms, 405 k-points, 5 steps): 9 s on 16 vCPUs (AMD EPYC).", "r²SCAN single point with band energies (8 atoms, 450 k-points, bands at 212 k-points): 12 s on 16 vCPUs (AMD EPYC).", "Together these used 12 vCPU-minutes."]}}